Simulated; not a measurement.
{"formula": "AlNb4Te8", "space_group": "R3m", "property": "refractive index and optical absorption", "method": {"name": "r²SCAN+rVV10 by independent particles, moved to HSE06's gap, without excitons, local fields, phonons or spin–orbit coupling", "program": "dft", "known_error": "We have no test on magnets, and in our tests on 54 other crystals with direct gaps over 1.2 eV, it missed the refractive index measured below the gap by 3% on average."}, "notes": ["Spin–orbit coupling, which is left out, may change the gap and this spectrum.", "The onsets share the error of HSE06's gap. In our one test on a magnet of a 4d or 5d metal HSE06's gap was about 2 eV wider than the measured one, and in 44 magnetic insulators of 3d metals it missed by 0.7 eV on average.", "Coordinates of k are in the reciprocal axes of the conventional cell.", "The remaining notes are on the crystal's structure and ground state.", "r²SCAN+rVV10 can choose the wrong magnetic order, or give one to a crystal that really has none."], "caution": "Some of these results are doubtful; see the notes after them.", "values": {"refractive_index_at_long_wavelengths": 4.0, "electronic_permittivity": 16.0, "refractive_index_at_589_nm": 3.19, "refractive_index_at_589_nm_by_polarisation": {"across c": 3.13, "along c": 3.31}, "birefringence_at_long_wavelengths": 0.096, "birefringence_at_589_nm": 0.179, "abbe_number": null, "onset_of_direct_absorption_at_1_per_μm_eV": 0.93, "onset_above_band_gap_eV": 0.21, "onset_of_direct_absorption_at_10_per_μm_eV": 1.02, "direct_absorption_at_589_nm_per_μm": 20, "efficiency_of_an_ideal_solar_cell_0.5_μm_thick_by_direct_absorption_percent": 21.0}, "structure": {"cell": {"a": 7.867, "c": 19.716}, "sites": [["Al", "3a", 0, 0, 0], ["Nb", "3a", 0, 0, 0.3898], ["Nb", "9b", 0.2045, 0.7955, 0.1976], ["Te", "3a", 0, 0, 0.1333], ["Te", "3a", 0, 0, 0.6357], ["Te", "9b", 0.179, 0.821, 0.9494], ["Te", "9b", 0.1801, 0.8199, 0.4485]], "relaxed_in": "r²SCAN+rVV10", "starting_structure": "a calculated one, made by putting other elements into a structure from the Materials Project or the Crystallography Open Database and relaxing it with the learned potential PET-OMat"}, "ground_state": {"method": "r²SCAN+rVV10", "program": "dft", "energy_above_hull_meV_per_atom": 8, "magnetic_order": "ferromagnetic"}, "notes_on_the_results": {"notes": ["Every transition is moved up by 0.46 eV, which makes the least direct gap 0.86 eV, as in HSE06. The band gap in HSE06 is 0.72 eV, and without a phonon or the flip of a spin nothing is absorbed between the two.", "The transition across r²SCAN+rVV10's least direct gap, at the zone-boundary point k = (0, 0.5, 1), is forbidden or nearly so: its Kane energy 2|p|²/m is under 0.01 eV. The first transition at that point whose mean Kane energy is 1 eV or more lies 2.36 eV higher.", "The polarisations' onsets lie close together: their spread, from where one reaches 1 per μm to where all do, is 0.01 eV.", "Up to 8 eV, the mean ε₂, smoothed by 0.1 eV, has peaks of 15 at 1.5 eV, 15 at 3.6 eV and 17 at 5.0 eV.", "Light of 589 nm lies above the direct gap, so the index there is the real part of a complex one, which we haven't tested and which can change fast with the wavelength. The mean index rises by 0.1502 from 656 to 486 nm, for an Abbe number of 14.7, which doesn't count, since the crystal absorbs at or near those wavelengths.", "Sunlight (AM1.5G) offers 59.5 mA/cm² above the band gap of 0.72 eV, of which a film 500 nm thick on a mirror, with no reflection at its front, absorbs 51.8 by direct transitions. With only the radiative loss of a perfect absorber with that gap, a film's efficiency would be 21.0%. That is as uncertain as the absorption near the edge.", "The shift exceeds the gap that it corrects, so the strength of the absorption near the edge is uncertain. Where that absorption is strong, the index is uncertain too, even at long wavelengths. In a magnet one shift for all transitions is crude, and those within an ion's own shell, which colour many such crystals, are missing. If p, d or f levels of Te form a band edge, spin–orbit coupling mixes them, which can brighten a weak or forbidden transition, though not one that parity forbids.", "HSE06 can hold up moments and open a false gap in a compound of a 4d or 5d metal that is really a metal, as many ruthenates and molybdates are.", "The remaining notes are on the crystal's structure and ground state.", "The crystal's relaxation began in space group F-43m with 13 atoms in the primitive cell, and didn't keep that symmetry.", "Calculated moments can open a gap as narrow as this crystal's in one that is really a metal, as r²SCAN's do in TaSe₂, though a real gap may also be wider."]}, "run_times": {"this_property": ["HSE06 single point with band energies, 3 runs (13 atoms, 3×3×3 k-mesh, bands at 5 k-points, spin-polarised): 1.7 to 2.4 min each on 16 vCPUs, summing to 6.0 min.", "PBEsol+U single point (13 atoms, 2×2×2 k-mesh, spin-polarised): 9 s on 4 vCPUs (Intel Xeon 6975P-C).", "PBEsol+U search for the lowest filling of the orbitals (13 atoms, 2×2×2 k-mesh, spin-polarised, light settings): 6.3 min on 4 vCPUs (Intel Xeon 6975P-C).", "PBEsol+U single point (13 atoms, 2×2×2 k-mesh, spin-polarised): 17 s on 4 vCPUs (AMD EPYC 9R45).", "r²SCAN+rVV10 single point with independent-particle optics (13 atoms, 5×5×5 k-mesh, 176 bands, k·p interpolation between the k-points, spin-polarised): 67 s on 16 vCPUs (AMD EPYC).", "r²SCAN+rVV10 single point with independent-particle optics (13 atoms, 5×5×5 k-mesh, 1 k-point for the optics, 37 empty bands, spin-polarised): 61 s on 16 vCPUs (AMD EPYC).", "Together these used 2.6 vCPU-hours."]}}